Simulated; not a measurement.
{"formula": "CuGaTe2", "space_group": "I-42d", "property": "relaxed structure and ground state", "method": {"name": "optB86b-vdW", "program": "VASP 6.6.1", "in_general": "The crystal is relaxed with density functional theory in VASP, a plane-wave PAW code, using optB86b-vdW, a nonlocal van der Waals functional, with spin. DFT starts from a learned potential's guess (PET-MAD or PET-OMat) where that lies near the starting structure, and from the starting structure too where the guess goes far. A few collinear magnetic orders are tried wherever a moment survives, and the relaxation keeps the starting symmetry unless such an order lowers it. All this is at 0 K, for perfectly ordered crystals, without zero-point energy, spin–orbit coupling or a Hubbard U. VASP gives the energies, forces and stresses, and our own optimiser moves the atoms and the cell, with the stress corrected for the finite cutoff.", "caveats": ["Spin–orbit coupling, which is left out, may narrow or close this gap. In our tests on 257 tellurides, pooled over methods from PBE and r²SCAN to hybrids and G₀W₀, it took 0.2 eV off the gap in the median, and up to 0.6."]}, "structure": {"cell": {"a": 6.05, "c": 12.078}, "sites": [["Cu", "4a", 0, 0, 0], ["Ga", "4b", 0, 0, 0.5], ["Te", "8d", 0.2363, 0.25, 0.125]], "relaxed_in": "optB86b-vdW", "starting_structure": "a calculated one from the Materials Project", "before_relaxation": {"space_group": "I-42d", "cell": {"a": 6.025, "c": 12.025}, "sites": [["Cu", "4a", 0, 0, 0], ["Ga", "4b", 0, 0, 0.5], ["Te", "8d", 0.2386, 0.25, 0.125]]}}, "values": {"volume_Å3_per_atom": 27.63, "density_g_per_cm3": 5.84, "formation_energy_eV_per_atom": -0.232, "band_gap_eV": 0.22, "least_direct_gap_eV": 0.22, "magnetic_order": "none"}, "measured": ["Measured at an unlisted temperature: a = 5.994 Å and c = 11.910 Å (Hahn et al., Zeitschrift für anorganische und allgemeine Chemie 271, 153, 1953; COD 1542204). The relaxed volume is 3.3% larger. Only the cell is compared, since that entry's coordinates are uncertain."], "notes_on_the_results": {"notes": ["Relaxed CuGaTe₂: space group I-42d, 8 atoms in the primitive cell, 27.63 Å³ per atom, 5.84 g/cm³", "Neighbours: Cu has 4 Te at 2.57 Å [CuTe₄ tetrahedron]. Ga has 4 Te at 2.67 Å [GaTe₄ tetrahedron]. Te has 2 Cu at 2.57 Å and 2 Ga at 2.67 Å.", "Formation energy: −0.232 eV per atom, from fcc Cu (space group Fm-3m), α-Ga (space group Cmce) and trigonal Te (space group P3_121).", "Magnetism: no moments survive from a start with parallel spins.", "Band gap (optB86b-vdW): 0.22 eV, direct, at Γ. Spin–orbit coupling, which is left out, may narrow or close this gap. In our tests on 257 tellurides, pooled over methods from PBE and r²SCAN to hybrids and G₀W₀, it took 0.2 eV off the gap in the median, and up to 0.6."]}, "run_times": {"this_calculation": ["VASP, optB86b-vdW single point, 3 runs (8 atoms): from 37 s (3×3×3 k-mesh, spin-polarised, light settings) to 48 s (5×5×5 k-mesh) on 16 vCPUs, summing to 2.1 min.", "The learned potential PET-OMat, finite-difference Hessian to precondition DFT's relaxation (8 atoms): 11 s on 4 vCPUs (Intel Xeon).", "VASP, optB86b-vdW relaxation (8 atoms, 75 k-points, 3 steps): 75 s on 16 vCPUs (AMD EPYC).", "VASP, optB86b-vdW single point with band energies (8 atoms, 5×5×5 k-mesh, bands at 86 k-points): 94 s on 16 vCPUs (AMD EPYC).", "Together these used 80 vCPU-minutes."]}}